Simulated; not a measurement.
{"formula": "Nb2InB", "space_group": "P6_3/mmc", "property": "relaxed structure and formation energy", "method": {"name": "r²SCAN", "program": "dft", "known_error": "On alloys and other crystals with few anions or none in our tests, it missed measured formation enthalpies by 0.05 eV per atom and volumes by 1.5% on average. Its competing phases and elements may have used one too. Put on one zero, their energies agreed within 0.13 meV per atom in nine of ten, but about one magnetic run in fifty ended in another state."}, "notes": ["A learned potential took the relaxation's first steps, and DFT finished it. No distortion of lower symmetry was looked for, except any that an order of spins or orbitals brings, so the crystal may be unstable against one.", "The hull is built from a list of measured and predicted phases of these elements, in the same method. Most of those were relaxed by a learned potential and then loosely by DFT, which in a few left the potential's cell as it was.", "In our tests the cohesive energies of 22 transition metals missed by 0.4 eV per atom on average, and a compound carries its elements' errors in proportion.", "The states at the Fermi level are averaged over about 0.1 eV.", "Our list of phases has no other structure of this formula, so none was compared."], "structure": {"cell": {"a": 3.233, "c": 14.598}, "sites": [["Nb", "4f", "1/3", "2/3", 0.585], ["In", "2c", "1/3", "2/3", 0.25], ["B", "2a", 0, 0, 0]], "relaxed_in": "r²SCAN", "before_relaxation": {"source": "a calculated one from the Open Quantum Materials Database", "space_group": "P6_3/mmc", "cell": {"a": 3.244, "c": 14.642}, "sites": [["Nb", "4f", "1/3", "2/3", 0.5853], ["In", "2c", "1/3", "2/3", 0.25], ["B", "2a", 0, 0, 0]]}}, "values": {"formation_energy_eV_per_atom": -0.475, "energy_above_hull_meV_per_atom": 19, "cohesive_energy_eV_per_atom": 5.84, "band_gap_eV": 0.0, "states_at_fermi_level_per_eV_per_atom": 0.25, "unenhanced_sommerfeld_coefficient_mJ_per_K2_per_mol_of_atoms": 0.58, "density_g_per_cm3": 7.83, "volume_Å3_per_atom": 16.52, "magnetic_order": "none", "dimensions_of_bonding": 3, "is_polar": false, "nearest_neighbours_Å": {"Nb–B": 2.24, "Nb–In": 3.05}, "neighbours": {"Nb": "3 B at 2.24 Å, 3 In at 3.05 Å and 9 Nb (3 at 3.10 and 6 at 3.23 Å)", "In": "6 Nb at 3.05 Å and 6 In at 3.23 Å [anticuboctahedron]", "B": "6 Nb at 2.24 Å [BNb₆ octahedron]"}, "lowest_mixture_of_other_formulas": [{"formula": "Nb3B2", "space_group": "P4/mbm", "share_of_atoms": 0.625, "formation_energy_eV_per_atom": -0.713, "structure_is_from": "the Materials Project"}, {"formula": "Nb2In5", "space_group": "P4/mbm", "share_of_atoms": 0.337, "formation_energy_eV_per_atom": -0.135, "structure_is_by_analogy": true}, {"formula": "Nb3In", "space_group": "P4/mmm", "share_of_atoms": 0.038, "formation_energy_eV_per_atom": -0.085, "structure_is_from": "Alexandria"}], "energy_above_that_mixture_meV_per_atom": 19}, "notes_on_the_results": {"notes": ["The formation energy is relative to bcc Nb, tetragonal In and α-rhombohedral B.", "The relaxed crystal is itself among the listed phases, one from OQMD.", "No lower state came from starting with parallel spins.", "Its electrons could fill whole bands, but these overlap the next by at least 1.05 eV."]}, "run_times": {"relaxation_and_ground_state": ["The learned potential PET-MAD, first guess at the structure, which DFT may not use (8 atoms): 12 s on 4 vCPUs (AMD EPYC).", "r²SCAN single point, 5 runs (8 atoms): from 8 s (363 k-points, light settings) to 16 s (900 k-points) on 4 vCPUs (AMD EPYC), summing to 57 s.", "r²SCAN relaxation (8 atoms, 432 k-points, 6 steps): 19 s on 4 vCPUs (AMD EPYC).", "r²SCAN single point with band energies (8 atoms, 432 k-points, bands at 150 k-points): 17 s on 4 vCPUs (AMD EPYC).", "Together these used 7.0 vCPU-minutes."]}}